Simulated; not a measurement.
{"step": "Si2H6* + F* → SiH3SiH2* + HF*", "covered_by": "F*, 8 in the cell, or 7.1 a nm²", "face": "Mo(110)", "about": "Part of a network of reactions for the thermal atomic layer deposition of Mo on itself. The slab was cut from the crystal at rev-vdW-DF2's lattice (a = 3.149 Å), and is 6.7 Å thick, with its lowest 50% of atoms held. In rev-vdW-DF2's tests of this slab with Cl, CO and an adatom, a finer k-mesh than the energies' moved an energy of adsorption by up to 0.03 eV (1.5%), a wider cell (where the site was the same) by 0.02 eV (0.8%), and more held layers by 0.02 eV (0.9%), where the percentages are of those energies' mean size. ", "method": "Plane-wave PAW DFT in our DFT code. rev-vdW-DF2 made the structures and vibrations, from starts that learned potentials proposed, and r²SCAN+rVV10, optB88-vdW and RPBE are single points on those structures. optB88-vdW is close kin to rev-vdW-DF2, so their agreement shows little. RPBE has no dispersion, so it binds large fragments too weakly, to the slab and to each other. A star marks what is adsorbed. Energies are electronic, with no zero-point energy unless they say so. PET-MAD ran with D3 dispersion. The slab is Mo64, with its lowest 32 atoms held, in a cell of 1.12 nm² by 22.5 Å, with a dipole correction. Its k-mesh is 2×2 shifted for structures and 3×3 for energies, which are extrapolated from a Gaussian smearing of 0.2 eV. Each energy had a search for lower electronic states. rev-vdW-DF2's also tested for a magnet, and the other methods have spin only where it found one. In a bond or a structure the slab's atoms are marked (s) and the layer's (l), and z is from the slab's highest atom under the layer alone. Atoms count as bonded within 1.22 times the sum of their covalent radii plus 0.1 Å, and hollows of different stacking aren't told apart. Wavenumbers are with the slab held still, so by the reduced mass the stretch of a bond to one of its atoms is too low, by up to about half where that atom is much the lighter. The layer is held still too, so the stretch of a heavy atom's bond to one of its light atoms can be several times too low. The layer's copies are spectators, and whatever the equation names is added to them. Every structure has that same count, which stay whole on the slab but are arranged anew, and its energy is taken against the layer alone, as its own search arranged it, which needn't be the lowest way. What is added can squeeze the spectators into the rest of a small cell, which can cost more than on a wide face at this coverage. Only a metal atom that is added, bare or in a complex, may bond to spectators, and not if one of its ligands is their like. Any other bond to one counts as another species, and so as another step. Whether such a layer would form, or last at a process's temperature, isn't tested here. Each reactant and product is at its lowest found, in a cell of its own with the whole layer. But Si2H6* was sought by landing the free molecule, so a lower form may lie behind a barrier. A path may pass through such a form, and the values still count from the given one.", "the_layer_alone_in_rev-vdW-DF2": {"copies_by_their_bonds": {"F to 2 Mo": 8}}, "search": "The learned potential PET-MAD began 36 scans and 80 guesses with the bonds half made, tried tops in 80 further arrangements of the spectators, and refined the lowest. Another search began from a low pose of Si2H6* that DFT had relaxed. DFT tried only the lowest few paths, and a lower one may exist. Moves between sites, of the spectators too, are taken to be faster than the step.", "known_errors": ["Against 15 barriers of small molecules on Ru, Rh, Ir and NiAl, derived from measurements (three are those of functionals that match molecular beams, one of them RPBE), the mean absolute error was 0.41 eV (46% of the mean size) in rev-vdW-DF2, 0.50 (55%) in r²SCAN+rVV10, 0.35 (39%) in optB88-vdW and 0.16 (18%) in RPBE. On average rev-vdW-DF2 put the 7 from the gas 0.56 eV (77%) too low, the 5 splittings on the surface 0.29 eV (31%) too low and the 3 recombinations 0.28 eV (22%) too high. In rev-vdW-DF2, 29 differences between them of over 0.2 eV (0.87 on average) were 58% off, and 86% had the right sign. So rev-vdW-DF2 missed our pass mark (0.2 eV and 25%, with differences under 50% off and 85% right in sign). RPBE met it. Trends between faces are barely tested. No measured case had a halogen, a precursor or a large ligand, or was on Mo or a silicide.", "That check is of clean faces. Among spectators only two values were checked, water's binding among O on Ru and CO's barrier to burning among O on Rh (with 0.44 of a layer, against the measured 0.5), and the mean absolute error was 0.18 eV (20% of the mean size) in rev-vdW-DF2, 0.33 (37%) in r²SCAN+rVV10, 0.18 (21%) in optB88-vdW and 0.27 (30%) in RPBE. These are too few for a pass.", "A lower arrangement may exist. A fragment that is no step's reactant has seldom had such a start.", "Of 161 random states and tops on covered faces, a search twice as long from another seed found one lower by over 0.1 eV for 29 (18%), by 1.12 eV at most, and only a higher one for 25. It found one for 1 of the 2 that had none.", "In 14 random cases with no spin in the narrower cells, VASP's r²SCAN+rVV10 gave the saddles' heights over their two ends within 0.008 eV of this program's on average (1.0% of their mean size), and 0.04 eV at worst."], "outcome": "The top is a saddle that was converged on DFT's forces, with a negative curvature along its mode. DFT relaxations from its two sides gave the structures before and after it. Those could stop at 0.05 eV/Å, so either may be a shelf and no true minimum.", "top_above_the_reactants_eV": {"covered": {"rev-vdW-DF2": 1.26, "r²SCAN+rVV10": 1.42, "optB88-vdW": 1.3, "RPBE": 1.28, "range": "0.16 eV, 12% of their mean size (0.16 eV without RPBE)"}}, "top_above_the_products_eV": {"covered": {"rev-vdW-DF2": 0.19, "r²SCAN+rVV10": 0.14, "optB88-vdW": 0.2, "RPBE": 0.34, "range": "0.20 eV, 92% of their mean size (0.06 eV without RPBE)"}}, "rates": {"about": "By transition-state theory, at kT/h over the highest in free energy of the top and the two sides, with no tunnelling, diffusion or count of equivalent paths. Where two fragments meet, a constant is per site, and is to be multiplied by both coverages. The adsorbate's atoms vibrate harmonically on a rigid slab, with imaginary modes and those under 50 cm⁻¹ raised to that, which understates the entropy of what is loosely bound. They leave out the layer's own vibrations and the entropy of its arrangements.", "°C": [200, 300, 400], "forward": {"rev-vdW-DF2_zero_point_change_to_the_top_eV": -0.09, "rev-vdW-DF2_prefactor_over_the_top_at_300_°C_per_s": "1.6e+13", "log10_rate_constant_per_s": {"rev-vdW-DF2": [0.7, 2.9, 4.5], "r²SCAN+rVV10": [-1.1, 1.5, 3.3], "optB88-vdW": [0.3, 2.6, 4.2], "RPBE": [0.5, 2.8, 4.4], "range": [1.8, 1.4, 1.2], "range_without_RPBE": [1.8, 1.4, 1.2]}}, "backward": {"rev-vdW-DF2_zero_point_change_to_the_top_eV": -0.16, "rev-vdW-DF2_prefactor_over_the_top_at_300_°C_per_s": "8.5e+12", "log10_rate_constant_per_s": {"rev-vdW-DF2": [12.5, 12.7, 12.8], "r²SCAN+rVV10": [13.0, 13.1, 13.1], "optB88-vdW": [12.4, 12.6, 12.7], "RPBE": [10.9, 11.3, 11.6], "range": [2.1, 1.8, 1.5], "range_without_RPBE": [0.6, 0.5, 0.4]}}}, "in_rev-vdW-DF2": {"apart": {"Si2H6*": "Si to 3 Mo (×2); H to 1 Mo (×4)", "F*": "F to 2 Mo", "HF*": "F to 1 Mo", "SiH3SiH2*": "Si to 3 Mo (×2); H to 1 Mo (×3)"}, "along_the_path": {"before": {"eV_against_the_top_on_the_structures_mesh": -1.25, "parting_Si5–H6_Å": 1.68, "forming_H6–F9_Å": 2.51, "bonded": "Si to 3 Mo (×2); H to 1 Mo (×4); F to 2 Mo"}, "top": {"eV_against_the_top_on_the_structures_mesh": 0.0, "parting_Si5–H6_Å": 2.34, "forming_H6–F9_Å": 1.2, "bonded": "Si to 3 Mo; H to 1 Mo (×4); Si to 4 Mo; F to 1 Mo"}, "after": {"eV_against_the_top_on_the_structures_mesh": -0.17, "parting_Si5–H6_Å": 2.74, "forming_H6–F9_Å": 0.97, "bonded": "Si to 3 Mo; H to 1 Mo (×3); Si to 4 Mo"}}, "at_the_top": {"bonds_to_the_slab_Å": {"Si1–Mo(s)": [2.49, 2.55, 2.62], "H2–Mo(s)": [1.86], "H3–Mo(s)": [1.85], "Si5–Mo(s)": [2.43, 2.58, 2.65, 3.09], "H6–Mo(s)": [2.08], "H7–Mo(s)": [1.86], "F9–Mo(s)": [2.28]}, "own_bonds_Å": {"Si1–H2": 1.71, "Si1–H3": 1.69, "Si1–H4": 1.49, "Si5–H7": 1.69, "Si5–H8": 1.5, "H6–F9": 1.2}, "bader_charge_e": -1.06, "bader_charges_e": {"Si1": 1.27, "H2": -0.51, "H3": -0.55, "H4": -0.6, "Si5": 0.83, "H6": 0.29, "H7": -0.52, "H8": -0.61, "F9": -0.67}, "work_function_eV": {"the_layer_alone": 5.54, "with_it": 5.21}, "wavenumbers_cm-1": "1018i 122 145 163 182 205 231 334 350 366 429 484 503 542 563 569 585 606 953 1052 1182 1212 1439 1451 1455 2127 2137", "to_the_nearest_spectators_Å": ["H7–F(l) 2.59", "F9–F(l) 2.70", "F9–F(l) 2.94"], "structure_Å": "Si1 0.00 0.00 1.89; H2 1.55 -0.72 1.79; H3 0.38 1.65 1.83; H4 -0.07 -0.01 3.38; Si5 -3.02 0.09 1.83; H6 -4.97 -1.21 1.72; H7 -2.58 1.72 1.75; H8 -3.06 0.12 3.33; F9 -6.05 -1.63 2.02; Mo(s) -1.37 -0.87 0.01; Mo(s) 1.42 -0.85 -0.06; Mo(s) 0.38 1.75 -0.02; Mo(s) -4.10 -0.85 -0.13; Mo(s) -4.99 1.68 0.06; Mo(s) -2.37 1.68 -0.10; Mo(s) -6.83 -0.82 0.04; F(l) -1.88 4.22 1.65; F(l) -6.62 0.96 1.48; F(l) -7.40 -4.17 1.39"}}, "notes": ["Past the top further bonds part, to give SiH3* + SiH2* + HF*, so the path doesn't end at the equation's products."], "doubts": ["Some of these results are doubtful; see the notes after them."], "notes_on_the_results": {"doubts": ["In rev-vdW-DF2 1 of 6 starts of Si2H6* didn't stay as they were. The lowest of those became SiH2SiH2* + 2 H*, 0.19 eV below the given state, which may be short-lived.", "On PET-MAD 37 of 56 starts of Si2H6* broke up, so it may split where it reaches the slab, as most of those starts put it in a ready hole in the layer. Its state is only the lowest that stayed whole.", "In rev-vdW-DF2 1 of 5 starts of HF* didn't stay as they were. The lowest of those bonded to a spectator, or changed or pushed off one, 0.15 eV below the given state, which may be short-lived."]}, "run_times": ["a search for a fragment's layers with the learned potential PET-MAD (90 atoms): 5,253 s on 16 vCPUs (AMD EPYC).", "anneals by molecular dynamics, and relaxations with a learned potential, and not DFT (72 atoms): 98 s on one shared H100.", "relaxations with a learned potential, and not DFT (72 atoms): 1 s on one shared H100.", "rev-vdW-DF2 relaxation of a slab in our DFT code, 5 runs (72 atoms): 40 to 188 s each on 16 vCPUs (AMD EPYC, AMD EPYC 9755).", "rev-vdW-DF2 single point on a slab in our DFT code, with a search for lower electronic states, 3 runs (72 to 81 atoms): 21 to 650 s each on 16 vCPUs (AMD EPYC, AMD EPYC 9755).", "a search for a fragment's poses with the learned potential PET-MAD (72 atoms): 119 s on 16 vCPUs (AMD EPYC).", "a search for a fragment's poses among spectators with the learned potential PET-MAD (80 atoms): 776 s on 16 vCPUs (Intel Xeon).", "a search for a step's saddles with the learned potential PET-MAD, 2 runs (81 atoms): 1,574 to 3,053 s each on 16 vCPUs (AMD EPYC).", "rev-vdW-DF2 search for a saddle and its ends in our DFT code, with the learned potential PET-MAD choosing the steps, 2 runs (81 atoms): 1,236 to 2,709 s each on 16 vCPUs (AMD EPYC 9755, Intel Xeon).", "r²SCAN+rVV10 single point on a slab in our DFT code, with a search for lower electronic states, 2 runs (72 to 81 atoms): 111 to 288 s each on 16 vCPUs (AMD EPYC, AMD EPYC 9755).", "optB88-vdW single point on a slab in our DFT code, with a search for lower electronic states, 2 runs (72 to 81 atoms): 48 to 114 s each on 16 vCPUs (AMD EPYC, AMD EPYC 9755).", "RPBE single point on a slab in our DFT code, with a search for lower electronic states, 2 runs (72 to 81 atoms): 32 to 75 s each on 16 vCPUs (AMD EPYC, AMD EPYC 9755).", "rev-vdW-DF2 force constants of an adsorbate by finite differences in our DFT code, 2 runs (81 atoms): 724 to 852 s each on 16 vCPUs (AMD EPYC 9755)."]}